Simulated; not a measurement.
{"formula": "Nb13Rh3", "space_group": "Amm2", "property": "electric field gradients and quadrupole couplings", "method": {"name": "r²SCAN", "program": "dft", "known_error": "In our tests on 74 crystals, 83 quadrupole couplings of various elements lay typically 10% from the measured ones, and within 25% four times in five, though small ones can be far off."}, "caution": "Some of these results are doubtful; see the notes after them.", "structure": {"cell": {"a": 6.545, "b": 9.204, "c": 9.118}, "sites": [["Nb", "2a", 0, 0, 0], ["Nb", "2a", 0, 0, 0.493], ["Nb", "2b", 0.5, 0, 0.4971], ["Nb", "4c", 0.251, 0, 0.7456], ["Nb", "4d", 0, 0.2495, 0.7463], ["Nb", "4e", 0.5, 0.2397, 0.2433], ["Nb", "8f", 0.2514, 0.2468, 0.997], ["Rh", "2b", 0.5, 0, 0.9801], ["Rh", "4c", 0.2461, 0, 0.2525]], "relaxed_in": "r²SCAN", "starting_structure": "a calculated one from the Alexandria database"}, "values": {"sites": null}, "ground_state": {"method": "r²SCAN", "program": "dft", "energy_above_hull_meV_per_atom": 43, "magnetic_order": "none"}, "notes_on_the_results": {"notes": ["The gradients are for atoms at rest. Vzz is the tensor's principal value of largest size, in 10²¹ V/m², and η its asymmetry. C_Q is the size of eQVzz/h, for ⁹³Nb, which has spin 9/2 and Q = −320 mb (Stone, IAEA, INDC(NDS)-0833, 2021). A site's number counts its element's sites in the structure's order. None is given as a value, since a gradient at Nb didn't settle.", "At Nb1, Vzz = +5.45 along a and η = 0.14, so ⁹³Nb has C_Q = 42.2 MHz and its highest NQR line at 7.02 MHz.", "At Nb2, Vzz = −2.28 along c and η = 0.45, so ⁹³Nb has C_Q = 17.7 MHz and its highest NQR line at 2.90 MHz.", "The gradient at Nb3 didn't settle, since its Vzz of about −0.34 changes by 0.09 on a coarser mesh of k-points.", "At Nb4, Vzz = −2.31 along its bonds to Nb and Rh and η = 0.57, so ⁹³Nb has C_Q = 17.9 MHz and its highest NQR line at 2.90 MHz.", "At Nb5, Vzz = +1.95 at 36° to its shortest bond (to Nb) and η = 0.18, so ⁹³Nb has C_Q = 15.1 MHz and its highest NQR line at 2.50 MHz. A coarser mesh of k-points changes it by 7%.", "At Nb6, Vzz = +6.57 at 62° to its shortest bond (to Rh) and η = 0.14, so ⁹³Nb has C_Q = 50.8 MHz and its highest NQR line at 8.46 MHz.", "At Nb7, Vzz = +7.67 at 51° to its shortest bond (to Nb) and η = 0.24, so ⁹³Nb has C_Q = 59.3 MHz and its highest NQR line at 9.84 MHz.", "By Löwdin's projections, Nb1's d orbitals hold 4.32 electrons, and dxy + dx²−y² − (dxz + dyz)/2 − dz² is +0.02, with z along the axis of Vzz; Nb6's d orbitals hold 4.30 electrons, and dxy + dx²−y² − (dxz + dyz)/2 − dz² is +0.01, with z along the axis of Vzz; Nb7's d orbitals hold 4.35 electrons, and dxy + dx²−y² − (dxz + dyz)/2 − dz² is +0.01, with z along the axis of Vzz. These counts move charge from anions to cations, so they compare only between sites with like neighbours, and to about 0.03 electron. A positive imbalance makes Vzz more positive, but uneven p orbitals, which aren't counted, often outweigh it.", "Vzz at other sites: Rh1 −2.18, Rh2 +7.68.", "At another element's site that isn't called unsure, a coarser mesh of k-points may change the gradient by up to a quarter, or by 0.04 × 10²¹ V/m² where it is small."]}, "run_times": {"this_property": ["r²SCAN single point with electric field gradients, 2 runs (16 atoms): 21 s (320 k-points) and 35 s (700 k-points) on 16 vCPUs.", "r²SCAN single point (16 atoms, 320 k-points): 25 s on 16 vCPUs (AMD EPYC).", "Together these used 22 vCPU-minutes."]}}